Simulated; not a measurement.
{"title": "Cl moving from its neighbour to (*Ge)(*GeCl)(*Si)SiCl, on bare Si₀.₅Ge₀.₅(100), with buckled dimers (p(2×2)) (after 1 Cl₂)", "sort": "transfer of an end group", "process": "chemical etching, by neutral molecules or atoms in a vacuum, with no ions, light or solvent", "equation": "(*Ge)(*GeCl)(*Si)SiCl → (*Ge)(*Si)SiCl₂ + *Ge, but with Si49–Ge52 still bonded, at 2.7 Å", "notation": "A star marks an atom that is bound to the rest of the solid, a dot a dangling bond, and (g) one molecule or atom in the gas.", "surface": "bare Si₀.₅Ge₀.₅(100), with buckled dimers (p(2×2)). The surface had already been through *Si + *Ge + Cl₂(g) → *Si–Cl + *Ge–Cl. Each earlier step gave the lowest such product that a search found, whatever its barrier.", "series": [{"series": "A surface atom takes a neighbour's end group (the earlier steps: 1 × Cl₂; the group that moves: Cl)", "what_changes": "the surface and its site", "here": "bare Si₀.₅Ge₀.₅(100), with buckled dimers (p(2×2)); Si"}, {"series": "A surface atom takes a neighbour's end group (the surface: bare Si₀.₅Ge₀.₅(100), with buckled dimers (p(2×2)); the earlier steps: 1 × X₂; the group that moves: X; the atom: Si)", "what_changes": "the halogen X", "here": "Cl"}], "method": {"slab": "The slab was cut from the bulk crystal, with 7 atomic layers and an H-capped back. The lowest 2 layers and their H are held. For this record DFT relaxed all but the 32 held atoms of the slab's 74 (Ge₂₈Si₂₈H₁₆Cl₂), in a periodic cell of 11.07 by 11.07 Å at 90° (1.22 nm²) that is 25 Å high. The cell's sides and the held atoms' places were set beforehand, with our DFT code, another plane-wave PAW code.", "dft": "Plane-wave PAW DFT in VASP 6.6.1, with a cutoff of 500 eV, a 2×2 mesh of k-points shifted from Γ by 0.5 and 0.5 of a step, Gaussian smearing of 0.01 eV and a dipole correction. The PAW datasets are VASP's Cl_h, Ge_GW, Ge_d, H_GW and Si, whose projectors are applied in real space on slabs. Of an element's two, the one with the d shell as valence is for its atoms in the bonds that the search named, those that leave, those bound to N, O or F before the step, and a gas's. Structures were converged on r²SCAN+rVV10's own forces, to 0.03 eV/Å unless a doubt says otherwise, by our optimiser, in which a learned potential only chooses the next point. Each energy is then a single point from a fresh start, with its total moment held at a whole number. Where a closed shell on a slab had orbitals that polarise easily, or a narrow gap, a start with opposed moments was tried too, and a triplet if that won, if the gap was narrow or, in r²SCAN+rVV10, if one atom had filled and empty levels close together. A molecule with a small gap was tried at other total moments. Other methods began from r²SCAN+rVV10's moments, and on a slab kept an open shell's total. The lowest state is given, and that search can miss a lower one. The values in HSE06-D3(BJ), rev-vdW-DF2 and RPBE are such single points on r²SCAN+rVV10's structures, and not those methods' own minima or saddles. RPBE has no dispersion term, so can put a state that dispersion binds, as it does a large adsorbed molecule, far too high. Short launches in RPBE start each run, seed its spins, and print the charges of r²SCAN+rVV10's orbitals, which they then hold still. Their energies and forces, of which VASP can warn, aren't used. HSE06's exact exchange is on VASP's coarser grid (PRECFOCK = Fast), which by an estimate puts about 1% of such cases off by 0.02 to 0.05 eV, or over 10% of a small value.", "search": "Paths were searched with the potential PET-MAD (PET-MAD-S 1.6, learned from r²SCAN without spin), with D3(BJ) added. From 2 choices of reacting atoms it relaxed 95 poses with the bonds half made, tried to climb from 2 of them to saddles, and drove the bonds from 10 other starts, and found 8 paths, repeats included. The choices were of these sorts: from the bonded neighbour; from the neighbour, from which it parts. 3 of the lowest paths were then tried in DFT. The record gives the lowest, preferring those without side reactions. Each saddle has a negative curvature in DFT, and was followed down on both sides. A lower path, or another reaction altogether, may exist. Beside those counts, a second search from 22 new starts, with another learned potential, offered DFT two further paths. The path that is given came from it. The lowest product was also sought by a second search, from new starts.", "zero_point_terms": "They are harmonic, from the vibrations of 8 atoms at and around the reacting bonds, with all the others held. DFT's are from central differences of 0.03 Å, which soften the turning of an X–H, so that a free H₂'s or HF's reads up to about 200i cm⁻¹. "}, "known_errors": ["Against seven measured activation energies of eliminations from silanes, halodisilanes and germanes in the gas, r²SCAN+rVV10 with zero-point terms was off by 0.18 eV on average (8%), and missed our mark on the changes between like reactions (0.28 eV off, or about 100% of their mean size). On those molecules ωB97M-V (7%) and CCSD(T) (5%) met our marks. Taking SiF₂, SiCl₂, GeCl₂ or GeBr₂ out of a whole dimer on a perfect (100) terrace needed about twice the energy that their measured desorption temperatures imply (2.1 eV or 93% more, for an assumed prefactor of 10¹⁴ per second), which missed our mark, so a real face probably loses them by another route. These checks, and any counts of repeated searches, are from calculations in our DFT code, another code. The quickest 26 of 28 steps that were searched afresh in both codes had the same sort of outcome, though in one a search found only a part of the path. Their r²SCAN+rVV10 barriers and other energies differed by a mean 0.018 eV (under 2%), and by at most 0.05 eV but for two reaction energies (0.13 and 0.28 eV), whose searches probably found different products. The other 2 weren't compared.", "In a random 44 steps with a whole barrier, a harder search from another seed moved that by a mean 0.04 eV (3%), and lowered no highest saddle by over 0.05 eV, but in two it found only a barrier 0.3 or 0.5 eV (5 or 48%) higher. Of eight with a partial or stray path, it lowered one by 1.05 eV (75% of those barriers' mean). Of 11 with no barrier, it gave a saddle in one. ", "Energies are electronic ones, extrapolated to no smearing, with no zero-point, thermal or entropy terms and no spin–orbit coupling. They hold for this slab and coverage, and the slab's size wasn't varied for this case.", "A surface that earlier steps prepared may not be in its lowest form. "], "doubts": ["The alloy is one random arrangement, with each layer half Ge and every dimer Si–Ge, whereas Ge gathers at a real face."], "reacting_bonds": {"mechanism_searched": "The reacting Si atom takes Cl from the Ge atom to which it's bonded. The bond between the two is free to part or stay.", "site_and_mechanism": "from the bonded neighbour", "bonds_to_form": ["Si49–Cl74"], "bonds_to_break": ["Ge52–Cl74"], "bonds_free_to_break_or_stay": ["Si49–Ge52"]}, "outcome": "One saddle was found on the path.", "values": [{"quantity": "barrier", "definition": "The energy of the saddle less that of the surface before the step.", "eV": {"r²SCAN+rVV10": 1.27, "HSE06-D3(BJ)": 1.31, "rev-vdW-DF2": 1.05, "RPBE": 1.29}, "agreement": "The slab's 3 methods with dispersion span 0.26 eV, or 20% of r²SCAN+rVV10's value.", "zero_point_term_to_add_eV": {"r²SCAN+rVV10": -0.02}}, {"quantity": "reverse barrier", "definition": "The energy of the saddle less that of the path's end.", "eV": {"r²SCAN+rVV10": 0.1, "HSE06-D3(BJ)": 0.13, "rev-vdW-DF2": 0.13, "RPBE": 0.08}, "agreement": "The slab's 3 methods with dispersion span 0.03 eV.", "zero_point_term_to_add_eV": {"r²SCAN+rVV10": -0.01}}, {"quantity": "reaction energy", "definition": "The energy of the path's end less that of the surface before the step. It's negative where the step releases energy. The product is the minimum in which this path ends, and may not be the lowest.", "eV": {"r²SCAN+rVV10": 1.17, "HSE06-D3(BJ)": 1.18, "rev-vdW-DF2": 0.92, "RPBE": 1.21}, "agreement": "The slab's 3 methods with dispersion agree on the sign, and span 0.26 eV, or 22% of r²SCAN+rVV10's value. RPBE, without dispersion, has the same sign as r²SCAN+rVV10.", "zero_point_term_to_add_eV": {"r²SCAN+rVV10": -0.02}}], "rate_constants": {"about": "log₁₀ of rates in s⁻¹ over one saddle at one site, by harmonic transition-state theory. Each takes its method's energies, and r²SCAN+rVV10's quantum vibrations of the atoms that the zero-point terms cover, with those under 50 cm⁻¹ raised to that. The spread is that of the methods with dispersion. It isn't the whole error, since tunnelling, other paths, anharmonic motion and the other atoms' entropy are left out. None is given where a barrier is too low for the theory, or from a molecule that the method binds by under 3kT. They haven't been checked against measurements, and aren't rates of growth or etching.", "tables": [{"of": "From the surface before the step over the saddle.", "rates": [{"celsius": 25, "log10_per_second": {"r²SCAN+rVV10": -8.4, "HSE06-D3(BJ)": -9.1, "rev-vdW-DF2": -4.7, "RPBE": -8.8}, "spread_in_decades": 4.4}, {"celsius": 250, "log10_per_second": {"r²SCAN+rVV10": 0.8, "HSE06-D3(BJ)": 0.4, "rev-vdW-DF2": 2.9, "RPBE": 0.5}, "spread_in_decades": 2.5}, {"celsius": 600, "log10_per_second": {"r²SCAN+rVV10": 5.6, "HSE06-D3(BJ)": 5.4, "rev-vdW-DF2": 6.9, "RPBE": 5.5}, "spread_in_decades": 1.5}]}, {"of": "Backwards from the path's end over the saddle.", "rates": [{"celsius": 25, "log10_per_second": {"r²SCAN+rVV10": 10.4, "HSE06-D3(BJ)": 10.1, "rev-vdW-DF2": 9.9, "RPBE": 10.9}, "spread_in_decades": 0.5}, {"celsius": 250, "log10_per_second": {"r²SCAN+rVV10": 11.2, "HSE06-D3(BJ)": 11.0, "rev-vdW-DF2": 10.9, "RPBE": 11.4}, "spread_in_decades": 0.3}, {"celsius": 600, "log10_per_second": {"r²SCAN+rVV10": 11.6, "HSE06-D3(BJ)": 11.4, "rev-vdW-DF2": 11.4, "RPBE": 11.7}, "spread_in_decades": 0.2}]}]}, "notes": ["A separate search over sites and conformers found no product of this equation alone that lies more than 0.05 eV below this path's."], "states": {"about": "All of these are r²SCAN+rVV10's, unless a key names another method. An atom's number is its place in the cell, and a bonded neighbour is any atom within about 1.3 times the sum of the covalent radii, which at a saddle can be a mere contact. Energies count from the surface before the step, with any arriving gas far away. An imaginary wavenumber is from DFT's curvature along a direction that the optimiser's model gave, so its size is roughly a lower limit. A slab's gap and edges are those of the whole thin slab at its k-points, surface states and underside included, so they aren't the material's own. Those points omit Γ, so they can overstate even the slab's gap, and serve only to compare states. The dipole is the whole cell's, and is positive where its positive end is on top. Bader's charges are left out where their basins were doubtful, and on a slab with covalent bonds between like atoms, where their signs can mislead. Hirshfeld's are on another scale, and are usually several times smaller. ", "in_order": [{"state": "the surface before the step", "is": "a minimum", "energy_eV": 0.0, "lengths_Å": {"Si49–Cl74": 3.84, "Ge52–Cl74": 2.18, "Si49–Ge52": 2.47}, "bonded_neighbours_Å": {"Si49": "Cl73 2.07, Si42 2.36, Ge41 2.41, Ge52 2.47", "Ge52": "Cl74 2.18, Ge44 2.46, Ge45 2.47, Si49 2.47", "Cl74": "Ge52 2.18"}, "hirshfeld_charges_e": {"Si49": 0.1, "Ge52": 0.11, "Cl74": -0.17}, "gap_eV": {"r²SCAN+rVV10": 0.67, "HSE06-D3(BJ)": 1.05}, "band_edges_from_the_vacuum_eV": {"r²SCAN+rVV10": {"highest_filled": -5.67, "lowest_empty": -5.0}, "HSE06-D3(BJ)": {"highest_filled": -5.85, "lowest_empty": -4.8}}, "dipole_e_Å": -0.46}, {"state": "the path's start", "is": "a minimum", "energy_eV": 0.0, "lengths_Å": {"Si49–Cl74": 3.85, "Ge52–Cl74": 2.18, "Si49–Ge52": 2.47}}, {"state": "the saddle", "is": "a saddle", "energy_eV": 1.27, "lengths_Å": {"Si49–Cl74": 2.45, "Ge52–Cl74": 2.44, "Si49–Ge52": 2.49}, "angles_deg": {"Ge52–Cl74–Si49": 61, "Ge52–Si49–Cl74": 59}, "bonded_neighbours_Å": {"Si49": "Cl73 2.12, Cl74 2.45, Si42 2.36, Ge41 2.42, Ge52 2.49", "Ge52": "Cl74 2.44, Ge44 2.44, Ge45 2.45, Si49 2.49", "Cl74": "Ge52 2.44, Si49 2.45"}, "hirshfeld_charges_e": {"Si49": 0.12, "Ge52": 0.09, "Cl74": -0.09}, "gap_eV": {"r²SCAN+rVV10": 0.72, "HSE06-D3(BJ)": 1.05}, "dipole_e_Å": -0.36}, {"state": "the path's end", "is": "a minimum", "energy_eV": 1.17, "lengths_Å": {"Si49–Cl74": 2.14, "Ge52–Cl74": 2.91, "Si49–Ge52": 2.68}, "bonded_neighbours_Å": {"Si49": "Cl73 2.13, Cl74 2.14, Si42 2.38, Ge41 2.43, Ge52 2.68", "Ge52": "Ge44 2.43, Ge45 2.44, Ge36 3.02, Si49 2.68, Si37 2.94", "Cl74": "Si49 2.14"}, "hirshfeld_charges_e": {"Si49": 0.13, "Ge52": 0.1, "Cl74": -0.09}, "gap_eV": {"r²SCAN+rVV10": 0.73, "HSE06-D3(BJ)": 1.05}, "dipole_e_Å": -0.36}]}, "structures": {"about": "Positions in Å of the reacting groups and the atoms that hold them, with the vacuum along +z. The minima and saddles are r²SCAN+rVV10's. The slab is periodic in its plane, so two bonded atoms may be printed a cell apart.", "the path's start": "Ge36 5.50 2.80 12.38; Si37 8.23 5.57 12.36; Ge41 4.14 4.00 14.02; Si42 7.04 6.91 13.89; Ge44 6.89 1.44 13.96; Ge45 9.67 4.26 13.82; Si49 5.98 5.16 15.07; Ge52 7.74 3.43 15.11; Cl73 5.56 5.69 17.02; Cl74 8.33 2.93 17.15", "the saddle": "Ge36 5.49 2.77 12.41; Si37 8.25 5.58 12.39; Ge41 4.12 3.99 14.03; Si42 7.05 6.94 13.90; Ge44 6.88 1.34 14.01; Ge45 9.76 4.27 13.85; Si49 5.81 5.34 15.11; Ge52 7.54 3.60 14.65; Cl73 4.70 6.48 16.51; Cl74 7.04 4.28 16.94", "the path's end": "Ge36 5.49 2.80 12.43; Si37 8.23 5.56 12.41; Ge41 4.14 4.01 14.08; Si42 7.03 6.92 13.94; Ge44 6.92 1.32 14.00; Ge45 9.79 4.23 13.85; Si49 5.71 5.45 15.25; Ge52 7.52 3.63 14.51; Cl73 4.40 6.79 16.26; Cl74 6.58 4.69 17.05"}, "run_times": ["search for the lowest product with the learned potential PET-MAD and D3(BJ), 2 runs (74 atoms): 140 to 147 s each on 16 vCPUs (AMD EPYC, Intel Xeon).", "r²SCAN+rVV10 relaxation in VASP, with the learned potential PET-MAD choosing the steps (72 atoms): 555 s on 16 vCPUs (AMD EPYC).", "r²SCAN+rVV10 single point in VASP, after a rough start in RPBE, 10 runs (72 to 74 atoms): 797 to 1,504 s each on 32 vCPUs (AMD EPYC, Intel Xeon).", "r²SCAN+rVV10 relaxation of a molecule in VASP, with the learned potential PET-MAD choosing the steps (2 atoms): 92 s on 8 vCPUs (AMD EPYC).", "r²SCAN+rVV10 single point of a molecule in VASP, after a rough start in RPBE (2 atoms): 130 s on 8 vCPUs (AMD EPYC).", "r²SCAN+rVV10 relaxation in VASP, with the learned potential PET-MAD choosing the steps, 6 runs (74 atoms): 252 to 991 s each on 32 vCPUs (AMD EPYC).", "relaxations with the learned potential PET-MAD and D3(BJ) (74 atoms): 69 s on 8 vCPUs (AMD EPYC).", "search for the step's paths with the learned potential PET-MAD and D3(BJ) (74 atoms): 1,335 s on 16 vCPUs (AMD EPYC).", "starts for a second search with the learned potential PET-MAD and D3(BJ) (74 atoms): 157 s on 8 vCPUs (AMD EPYC).", "searches for saddles and their ends with a learned potential, and not DFT (74 atoms): 35 s on one shared H100.", "single points on a second search's paths with the learned potential PET-MAD and D3(BJ) (74 atoms): 36 s on 4 vCPUs (AMD EPYC).", "r²SCAN+rVV10 search for saddles and their ends in VASP, with the learned potential PET-MAD choosing the steps (74 atoms): 3,287 s on 32 vCPUs (AMD EPYC).", "first guesses at the step's saddles with the learned potential PET-MAD and D3(BJ) (74 atoms): 208 s on 16 vCPUs (AMD EPYC).", "relaxations with a learned potential, and not DFT (74 atoms): 5 s on one shared H100.", "checks of the proposed structures with the learned potential PET-MAD and D3(BJ) (74 atoms): 16 s on 8 vCPUs (Intel Xeon).", "rev-vdW-DF2 single point in VASP, after a rough start in RPBE, 3 runs (74 atoms): 715 to 996 s each on 16 vCPUs (Intel Xeon).", "RPBE single point in VASP, after a rough start in RPBE, 3 runs (74 atoms): 432 to 609 s each on 16 vCPUs (Intel Xeon).", "HSE06-D3(BJ) single point in VASP, after a rough start in RPBE, 3 runs (74 atoms): 623 to 1,484 s each on 32 vCPUs (AMD EPYC, Intel Xeon).", "r²SCAN+rVV10 force constants by finite differences in VASP, 3 runs (74 atoms): 3,837 to 8,975 s each on 32 vCPUs (AMD EPYC, Intel Xeon)."]}